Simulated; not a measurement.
{"molecule": "SiH3CH2SiH2Me", "what": "How 1,3-disilabutane ionises, takes up an electron and breaks into ions, in the gas", "formula": "C2H10Si2", "smiles": "C[SiH2]C[SiH3]", "about": "Each species is calculated as one molecule in vacuum, in its lowest form found. Molecules are chosen to fill series, and some have never been made.", "series": ["The ions of carbosilanes, in the gas", "Ions by the loss of H from carbosilanes, in the gas", "Ions by the loss of CH3 from carbosilanes, in the gas"], "method": {"program": "PySCF 2.15.1, with density fitting. Our own code converges most of its orbitals, by direct minimisation, moves the atoms, and does some of its sums in a faster order.", "structures": "Relaxed in ωB97X-D3(BJ) and def2-TZVP (def2-SVP on C and H past 12 atoms), with core potentials beyond Kr, and with diffuse s and p functions for an anion. Differences of its forces gave the harmonic vibrations. Hirshfeld's charges and spins rest on spherical, spin-restricted Hartree–Fock atoms in their ground configurations, with fractional fillings.", "search": "A neutral's shapes, conformers and spins were searched with the learned potential OrbMol-v2, and then with DFT. Each ion was relaxed in its likely spins, first in def2-SVP, from the neutral's structure, from forms that the potential proposed and, with up to 8 atoms, from stretched and bent ones. It's the lowest form that any start reached, even if its bonds changed. Other isomers weren't searched for, and may lie lower.", "energies": "Differences of single points on those structures, with all electrons and scalar relativity (X2C), in x2c-TZVPPall with diffuse s, p and d functions (on H, x2c-TZVPall with a diffuse s). Each electronic state is the lowest found in ωB97X-D3(BJ), and the other methods start from it. Open shells are unrestricted, and so is a singlet where that was found to lower it. The main method is ωB97M-V, whose VV10 term is added after convergence, and B2GP-PLYP is a double hybrid. Each species has the spin that is lowest in ωB97M-V, unless all three other functionals put another lower. PBE0, and r²SCAN more so, tend to spread a hole or an extra electron too widely, which makes such ions too stable. An anion counts only if it holds its electron, in ωB97M-V and at its own structure, since the energy of one that doesn't depends on the basis.", "CCSD(T)": "On BHandHLYP's determinant of the same state, in x2c-QZVPPall with diffuse s to f functions (on H, x2c-TZVPPall with diffuse s and p). The empty orbitals are cut to the natural ones with fillings over about 10⁻⁴, and MP2 adds the rest. The valence is correlated, with the outer core of groups 1 to 12 and the filled d shell of groups 13 and 14. It isn't extrapolated to a complete basis.", "shared_terms": "Every method's value includes the same spin–orbit shift, from two-component X2C with Boettger's screening, in a split-valence basis, with 30% exact and 70% non-collinear Slater exchange, whose spin part is scaled where a transition metal's spin would otherwise change. In tests that scaling itself lowered a state by up to 0.14 eV (2% of an ionisation energy), and which states had it isn't recorded. The shift can also miss much of a degenerate level's lowering, which matters most in small radicals of heavy metals. Adiabatic values and thresholds are for 0 K, with the same unscaled zero-point energies. Vertical ones have none. An affinity is positive where the anion lies below the neutral.", "neutrals_whose_search_was_refined_in_PBE0-D3(BJ)_in_dft": ["SiH2Me", "CH3"]}, "checks_against_measurements": ["On 58 measured vertical ionisation energies of main-group molecules (all closed-shell, and mostly halides, hydrides and organics), ωB97M-V is off by a mean of 0.14 eV (1.3%), which passes the limit of 3% that was set beforehand, as do its trends. Its mean signed error is -0.7%, and its largest is 0.64 eV. Its differences between related molecules are 8% off, and 123 of the 123 that are clearly not zero have the right sign. The other methods' mean errors are PBE0-D3(BJ) 2.6% on 58, r²SCAN-D4 3.9% on 58, B2GP-PLYP-D3(BJ) 1.5% on 58, CCSD(T) 0.8% on 57.", "On 34 measured adiabatic ionisation energies of main-group molecules (mostly small hydrides, halides and alkyls, and none of Ga, In, Sn or Zn), ωB97M-V is off by a mean of 0.16 eV (1.6%), which passes the limit of 3% that was set beforehand, as do its trends. Its mean signed error is -1.5%, and its largest is 0.49 eV. Its differences between related molecules are 6% off, and 62 of the 63 that are clearly not zero have the right sign. The other methods' mean errors are PBE0-D3(BJ) 2.0% on 52, r²SCAN-D4 2.6% on 52, B2GP-PLYP-D3(BJ) 1.4% on 52, CCSD(T) 0.7% on 52. Cases that ωB97M-V was probably fitted to don't count for it.", "On 16 measured thresholds of dissociative ionisation (of halomethanes, three hydrides and three carbonyls), ωB97M-V is off by a mean of 0.25 eV (2.1%), which passes the limit of 3% that was set beforehand, as do its trends. It had no case like this one, so this counts as unchecked.", "Vertical affinities and the other thresholds have no check of their own."], "check_of_the_search": "120 of these molecules, of up to 25 atoms, were drawn at random and calculated again from other starts, with twice the search. Of 63 main-group ones, 59 kept their ionisation energies and adiabatic affinity within 0.05 eV (about 0.5% of an ionisation energy), and in 1 a value changed by over 0.2 eV or only one search found the ion. Of 57 with a transition metal, 54 kept their ionisation energies and adiabatic affinity within 0.05 eV (about 0.5% of an ionisation energy), and in none a value changed by over 0.2 eV or only one search found the ion.", "check_in_a_second_code": "Psi4 1.11 repeated ωB97M-V's single points for 56 small molecules drawn at random, from its own first guess and with no search for the electronic state. Of 99 adiabatic ionisation energies and affinities, 88 agree within 0.02 eV (about 0.2% of an ionisation energy, or 1% of an affinity), and 9 differ by over 0.1 eV. In 8 of those Psi4's total energies are the higher, as they would be if it stopped in a higher state. The median difference is 0.3 meV. ", "ionisation": {"vertical_ionisation_energy": {"eV": {"ωB97M-V": 10.69, "PBE0-D3(BJ)": 10.44, "r²SCAN-D4": 10.27, "B2GP-PLYP-D3(BJ)": 10.68, "CCSD(T)": 10.81}, "agreement": "They agree on its sign, and span 0.54 eV (5% of ωB97M-V's).", "of_which_eV": {"spin–orbit": 0.0}}, "adiabatic_ionisation_energy": {"eV": {"ωB97M-V": 9.62, "PBE0-D3(BJ)": 9.44, "r²SCAN-D4": 9.33, "B2GP-PLYP-D3(BJ)": 9.59, "CCSD(T)": 9.72}, "agreement": "They agree on its sign, and span 0.39 eV (4% of ωB97M-V's).", "of_which_eV": {"zero-point": -0.06, "spin–orbit": 0.0}}, "the_ion's_relaxation_from_the_neutral's_structure_in_ωB97M-V_eV": -1.01, "the_orbital_that_is_emptied_in_ωB97M-V": {"percent_on": {"C 2p": 46, "Si 3p": 27, "H 1s": 25}, "rms_radius_Å": 2.0, "without_that_electron_it_is_a": "doublet"}}, "attachment": {"notes": ["At the neutral's structure, SiH3CH2SiH2Me⁻ isn't bound in these calculations, so no vertical affinity is given.", "No form of SiH3CH2SiH2Me⁻ was found that holds its electron and lies less than 1 eV above SiH3CH2SiH2Me, in ωB97X-D3(BJ) and without zero-point energy."]}, "breaking": {"a_threshold_is": "The least energy that an electron has to bring, for two parts at rest in their lowest forms. An ion can appear later than that, since no barrier or rate of breaking is calculated, and attachment happens only at the molecule's resonances, which aren't calculated either. A negative threshold means that the step gives out energy. To break a bond into neutrals or an ion pair, an electron usually has to excite the molecule first, which can take several eV more than the energy given. Only the breaks that are listed were calculated, and another, such as one within a ligand or the loss of H2 or HX, may need less.", "breaks": [{"parts": [{"species": "SiH2Me", "name": "dihydrido(methyl)silicon", "spins": {"SiH2Me": "doublet", "SiH2Me⁺": "singlet", "SiH2Me⁻": "singlet"}, "in_ωB97M-V_eV": {"adiabatic ionisation energy": 7.2, "adiabatic electron affinity": 1.17}}, {"species": "CH2SiH3", "name": "silylmethyl radical", "spins": {"CH2SiH3": "doublet", "CH2SiH3⁺": "singlet", "CH2SiH3⁻": "singlet"}, "in_ωB97M-V_eV": {"adiabatic ionisation energy, to CH2SiH3⁺ (rearranged)": 6.86, "adiabatic electron affinity": 1.02}, "notes": ["CH2SiH3⁺ has 1 stretched or broken Si–H bond (2.37 Å) and 1 new C–H contact at a bonding distance (1.10 Å)."]}], "thresholds": [{"bond dissociation energy at 0 K": "SiH3CH2SiH2Me → SiH2Me + CH2SiH3", "eV": {"ωB97M-V": 3.85, "PBE0-D3(BJ)": 3.66, "r²SCAN-D4": 3.48, "B2GP-PLYP-D3(BJ)": 3.74, "CCSD(T)": 3.79}, "agreement": "They agree on its sign, and span 0.37 eV (10% of ωB97M-V's).", "of_which_eV": {"zero-point": -0.21, "spin–orbit": 0.0}}, {"dissociative ionisation": "e⁻ + SiH3CH2SiH2Me → SiH2Me⁺ + CH2SiH3 + 2 e⁻", "eV": {"ωB97M-V": 11.06, "PBE0-D3(BJ)": 11.09, "r²SCAN-D4": 10.99, "B2GP-PLYP-D3(BJ)": 11.01, "CCSD(T)": 11.15}, "agreement": "They agree on its sign, and span 0.16 eV (1% of ωB97M-V's).", "of_which_eV": {"zero-point": -0.21, "spin–orbit": 0.0}, "dissociation_energy_of_SiH3CH2SiH2Me⁺_into_these_in_ωB97M-V_eV": 1.44}, {"dissociative ionisation": "e⁻ + SiH3CH2SiH2Me → SiH2Me + CH2SiH3⁺ (rearranged) + 2 e⁻", "eV": {"ωB97M-V": 10.71, "PBE0-D3(BJ)": 10.64, "r²SCAN-D4": 10.63, "B2GP-PLYP-D3(BJ)": 10.65, "CCSD(T)": 10.78}, "agreement": "They agree on its sign, and span 0.15 eV (1% of ωB97M-V's).", "of_which_eV": {"zero-point": -0.1, "spin–orbit": 0.0}, "dissociation_energy_of_SiH3CH2SiH2Me⁺_into_these_in_ωB97M-V_eV": 1.09}, {"dissociative attachment": "e⁻ + SiH3CH2SiH2Me → SiH2Me⁻ + CH2SiH3", "eV": {"ωB97M-V": 2.68, "PBE0-D3(BJ)": 2.65, "r²SCAN-D4": 2.51, "B2GP-PLYP-D3(BJ)": 2.75, "CCSD(T)": 2.67}, "agreement": "They agree on its sign, and span 0.24 eV (9% of ωB97M-V's).", "of_which_eV": {"zero-point": -0.26, "spin–orbit": 0.0}}, {"dissociative attachment": "e⁻ + SiH3CH2SiH2Me → SiH2Me + CH2SiH3⁻", "eV": {"ωB97M-V": 2.83, "PBE0-D3(BJ)": 2.75, "r²SCAN-D4": 2.62, "B2GP-PLYP-D3(BJ)": 2.83, "CCSD(T)": 2.77}, "agreement": "They agree on its sign, and span 0.21 eV (7% of ωB97M-V's).", "of_which_eV": {"zero-point": -0.26, "spin–orbit": 0.0}}, {"ion pair": "e⁻ + SiH3CH2SiH2Me → SiH2Me⁻ + CH2SiH3⁺ (rearranged) + e⁻", "eV": {"ωB97M-V": 9.53, "PBE0-D3(BJ)": 9.63, "r²SCAN-D4": 9.66, "B2GP-PLYP-D3(BJ)": 9.66, "CCSD(T)": 9.66}, "agreement": "They agree on its sign, and span 0.13 eV (1% of ωB97M-V's).", "of_which_eV": {"zero-point": -0.15, "spin–orbit": 0.0}}]}, {"parts": [{"species": "SiH3CH2SiHCH3", "spins": {"SiH3CH2SiHCH3": "doublet", "SiH3CH2SiHCH3⁺": "singlet", "SiH3CH2SiHCH3⁻": "singlet"}, "in_ωB97M-V_eV": {"adiabatic ionisation energy, to SiH3CH2SiHCH3⁺ (rearranged)": 6.12, "adiabatic electron affinity": 1.3}, "notes": ["SiH3CH2SiHCH3⁺ has 1 new Si–Si contact at a bonding distance (2.49 Å).", "In the search's def2-SVP, the lowest form with the neutral's bonds is a singlet 0.3 eV higher, which may not be a minimum."]}, {"species": "H", "name": "hydrogen atom", "spins": {"H": "doublet", "H⁺": "singlet", "H⁻": "singlet"}, "in_ωB97M-V_eV": {"adiabatic ionisation energy": 13.45, "adiabatic electron affinity": 0.76}}], "thresholds": [{"bond dissociation energy at 0 K": "SiH3CH2SiH2Me → SiH3CH2SiHCH3 + H", "eV": {"ωB97M-V": 3.97, "PBE0-D3(BJ)": 3.72, "r²SCAN-D4": 3.74, "B2GP-PLYP-D3(BJ)": 3.84, "CCSD(T)": 3.94}, "agreement": "They agree on its sign, and span 0.25 eV (6% of ωB97M-V's).", "of_which_eV": {"zero-point": -0.26, "spin–orbit": 0.0}}, {"dissociative ionisation": "e⁻ + SiH3CH2SiH2Me → SiH3CH2SiHCH3⁺ (rearranged) + H + 2 e⁻", "eV": {"ωB97M-V": 10.09, "PBE0-D3(BJ)": 9.96, "r²SCAN-D4": 10.04, "B2GP-PLYP-D3(BJ)": 10.08, "CCSD(T)": 10.23}, "agreement": "They agree on its sign, and span 0.27 eV (3% of ωB97M-V's).", "of_which_eV": {"zero-point": -0.21, "spin–orbit": 0.0}, "dissociation_energy_of_SiH3CH2SiH2Me⁺_into_these_in_ωB97M-V_eV": 0.47}, {"dissociative ionisation": "e⁻ + SiH3CH2SiH2Me → SiH3CH2SiHCH3 + H⁺ + 2 e⁻", "eV": {"ωB97M-V": 17.43, "PBE0-D3(BJ)": 17.36, "r²SCAN-D4": 17.34, "B2GP-PLYP-D3(BJ)": 17.42, "CCSD(T)": 17.54}, "agreement": "They agree on its sign, and span 0.20 eV (1% of ωB97M-V's).", "of_which_eV": {"zero-point": -0.26, "spin–orbit": 0.0}, "dissociation_energy_of_SiH3CH2SiH2Me⁺_into_these_in_ωB97M-V_eV": 7.81}, {"dissociative attachment": "e⁻ + SiH3CH2SiH2Me → SiH3CH2SiHCH3⁻ + H", "eV": {"ωB97M-V": 2.67, "PBE0-D3(BJ)": 2.61, "r²SCAN-D4": 2.65, "B2GP-PLYP-D3(BJ)": 2.74, "CCSD(T)": 2.68}, "agreement": "They agree on its sign, and span 0.13 eV (5% of ωB97M-V's).", "of_which_eV": {"zero-point": -0.31, "spin–orbit": 0.0}}, {"dissociative attachment": "e⁻ + SiH3CH2SiH2Me → SiH3CH2SiHCH3 + H⁻", "eV": {"ωB97M-V": 3.21, "PBE0-D3(BJ)": 3.14, "r²SCAN-D4": 3.06, "B2GP-PLYP-D3(BJ)": 3.33, "CCSD(T)": 3.22}, "agreement": "They agree on its sign, and span 0.27 eV (8% of ωB97M-V's).", "of_which_eV": {"zero-point": -0.26, "spin–orbit": 0.0}}, {"ion pair": "e⁻ + SiH3CH2SiH2Me → SiH3CH2SiHCH3⁺ (rearranged) + H⁻ + e⁻", "eV": {"ωB97M-V": 9.33, "PBE0-D3(BJ)": 9.38, "r²SCAN-D4": 9.36, "B2GP-PLYP-D3(BJ)": 9.57, "CCSD(T)": 9.5}, "agreement": "They agree on its sign, and span 0.24 eV (3% of ωB97M-V's).", "of_which_eV": {"zero-point": -0.21, "spin–orbit": 0.0}}]}, {"parts": [{"species": "SiH3CHSiH2CH3", "spins": {"SiH3CHSiH2CH3": "doublet", "SiH3CHSiH2CH3⁺": "singlet", "SiH3CHSiH2CH3⁻": "singlet"}, "in_ωB97M-V_eV": {"adiabatic ionisation energy, to SiH3CHSiH2CH3⁺ (rearranged)": 5.89, "adiabatic electron affinity": 1.8}, "notes": ["SiH3CHSiH2CH3⁺ has 1 stretched or broken Si–H bond (2.52 Å), 1 new Si–Si contact at a bonding distance (2.49 Å) and 1 new C–H contact at a bonding distance (1.10 Å).", "In the search's def2-SVP, the lowest form with the neutral's bonds is a triplet 4.2 eV higher, which may not be a minimum."]}, {"species": "H", "name": "hydrogen atom", "spins": {"H": "doublet", "H⁺": "singlet", "H⁻": "singlet"}, "in_ωB97M-V_eV": {"adiabatic ionisation energy": 13.45, "adiabatic electron affinity": 0.76}}], "thresholds": [{"bond dissociation energy at 0 K": "SiH3CH2SiH2Me → SiH3CHSiH2CH3 + H", "eV": {"ωB97M-V": 4.2, "PBE0-D3(BJ)": 4.06, "r²SCAN-D4": 3.98, "B2GP-PLYP-D3(BJ)": 4.12, "CCSD(T)": 4.19}, "agreement": "They agree on its sign, and span 0.22 eV (5% of ωB97M-V's).", "of_which_eV": {"zero-point": -0.35, "spin–orbit": 0.0}}, {"dissociative ionisation": "e⁻ + SiH3CH2SiH2Me → SiH3CHSiH2CH3⁺ (rearranged) + H + 2 e⁻", "eV": {"ωB97M-V": 10.09, "PBE0-D3(BJ)": 9.96, "r²SCAN-D4": 10.04, "B2GP-PLYP-D3(BJ)": 10.08, "CCSD(T)": 10.23}, "agreement": "They agree on its sign, and span 0.27 eV (3% of ωB97M-V's).", "of_which_eV": {"zero-point": -0.21, "spin–orbit": 0.0}, "dissociation_energy_of_SiH3CH2SiH2Me⁺_into_these_in_ωB97M-V_eV": 0.47}, {"dissociative ionisation": "e⁻ + SiH3CH2SiH2Me → SiH3CHSiH2CH3 + H⁺ + 2 e⁻", "eV": {"ωB97M-V": 17.65, "PBE0-D3(BJ)": 17.69, "r²SCAN-D4": 17.59, "B2GP-PLYP-D3(BJ)": 17.69, "CCSD(T)": 17.8}, "agreement": "They agree on its sign, and span 0.21 eV (1% of ωB97M-V's).", "of_which_eV": {"zero-point": -0.35, "spin–orbit": 0.0}, "dissociation_energy_of_SiH3CH2SiH2Me⁺_into_these_in_ωB97M-V_eV": 8.03}, {"dissociative attachment": "e⁻ + SiH3CH2SiH2Me → SiH3CHSiH2CH3⁻ + H", "eV": {"ωB97M-V": 2.4, "PBE0-D3(BJ)": 2.38, "r²SCAN-D4": 2.34, "B2GP-PLYP-D3(BJ)": 2.41, "CCSD(T)": 2.37}, "agreement": "They agree on its sign, and span 0.07 eV (3% of ωB97M-V's).", "of_which_eV": {"zero-point": -0.4, "spin–orbit": 0.0}}, {"dissociative attachment": "e⁻ + SiH3CH2SiH2Me → SiH3CHSiH2CH3 + H⁻", "eV": {"ωB97M-V": 3.44, "PBE0-D3(BJ)": 3.47, "r²SCAN-D4": 3.3, "B2GP-PLYP-D3(BJ)": 3.61, "CCSD(T)": 3.47}, "agreement": "They agree on its sign, and span 0.31 eV (9% of ωB97M-V's).", "of_which_eV": {"zero-point": -0.35, "spin–orbit": 0.0}}, {"ion pair": "e⁻ + SiH3CH2SiH2Me → SiH3CHSiH2CH3⁺ (rearranged) + H⁻ + e⁻", "eV": {"ωB97M-V": 9.33, "PBE0-D3(BJ)": 9.38, "r²SCAN-D4": 9.36, "B2GP-PLYP-D3(BJ)": 9.57, "CCSD(T)": 9.5}, "agreement": "They agree on its sign, and span 0.24 eV (3% of ωB97M-V's).", "of_which_eV": {"zero-point": -0.21, "spin–orbit": 0.0}}]}, {"parts": [{"species": "SiH3CH2SiH2", "spins": {"SiH3CH2SiH2": "doublet", "SiH3CH2SiH2⁺": "singlet", "SiH3CH2SiH2⁻": "singlet"}, "in_ωB97M-V_eV": {"adiabatic ionisation energy, to SiH3CH2SiH2⁺ (rearranged)": 6.51, "adiabatic electron affinity": 1.5}, "notes": ["SiH3CH2SiH2⁺ has 1 new Si–Si contact at a bonding distance (2.48 Å).", "In the search's def2-SVP, the lowest form with the neutral's bonds is a singlet 0.5 eV higher, which may not be a minimum."]}, {"species": "CH3", "name": "methyl radical", "spins": {"CH3": "doublet", "CH3⁺": "singlet", "CH3⁻": "singlet"}, "in_ωB97M-V_eV": {"adiabatic ionisation energy": 9.74, "adiabatic electron affinity": 0.05}}], "thresholds": [{"bond dissociation energy at 0 K": "SiH3CH2SiH2Me → SiH3CH2SiH2 + CH3", "eV": {"ωB97M-V": 3.86, "PBE0-D3(BJ)": 3.65, "r²SCAN-D4": 3.47, "B2GP-PLYP-D3(BJ)": 3.7, "CCSD(T)": 3.78}, "agreement": "They agree on its sign, and span 0.39 eV (10% of ωB97M-V's).", "of_which_eV": {"zero-point": -0.25, "spin–orbit": 0.0}}, {"dissociative ionisation": "e⁻ + SiH3CH2SiH2Me → SiH3CH2SiH2⁺ (rearranged) + CH3 + 2 e⁻", "eV": {"ωB97M-V": 10.37, "PBE0-D3(BJ)": 10.29, "r²SCAN-D4": 10.19, "B2GP-PLYP-D3(BJ)": 10.31, "CCSD(T)": 10.43}, "agreement": "They agree on its sign, and span 0.24 eV (2% of ωB97M-V's).", "of_which_eV": {"zero-point": -0.19, "spin–orbit": 0.0}, "dissociation_energy_of_SiH3CH2SiH2Me⁺_into_these_in_ωB97M-V_eV": 0.75}, {"dissociative ionisation": "e⁻ + SiH3CH2SiH2Me → SiH3CH2SiH2 + CH3⁺ + 2 e⁻", "eV": {"ωB97M-V": 13.59, "PBE0-D3(BJ)": 13.64, "r²SCAN-D4": 13.63, "B2GP-PLYP-D3(BJ)": 13.48, "CCSD(T)": 13.59}, "agreement": "They agree on its sign, and span 0.16 eV (1% of ωB97M-V's).", "of_which_eV": {"zero-point": -0.21, "spin–orbit": 0.0}, "dissociation_energy_of_SiH3CH2SiH2Me⁺_into_these_in_ωB97M-V_eV": 3.97}, {"dissociative attachment": "e⁻ + SiH3CH2SiH2Me → SiH3CH2SiH2⁻ + CH3", "eV": {"ωB97M-V": 2.35, "PBE0-D3(BJ)": 2.31, "r²SCAN-D4": 2.17, "B2GP-PLYP-D3(BJ)": 2.4, "CCSD(T)": 2.33}, "agreement": "They agree on its sign, and span 0.23 eV (10% of ωB97M-V's).", "of_which_eV": {"zero-point": -0.31, "spin–orbit": 0.0}}, {"dissociative attachment": "e⁻ + SiH3CH2SiH2Me → SiH3CH2SiH2 + CH3⁻", "eV": {"ωB97M-V": 3.8, "PBE0-D3(BJ)": 3.73, "r²SCAN-D4": 3.61, "B2GP-PLYP-D3(BJ)": 3.75, "CCSD(T)": 3.73}, "agreement": "They agree on its sign, and span 0.19 eV (5% of ωB97M-V's).", "of_which_eV": {"zero-point": -0.28, "spin–orbit": 0.0}}, {"ion pair": "e⁻ + SiH3CH2SiH2Me → SiH3CH2SiH2⁺ (rearranged) + CH3⁻ + e⁻", "eV": {"ωB97M-V": 10.32, "PBE0-D3(BJ)": 10.36, "r²SCAN-D4": 10.32, "B2GP-PLYP-D3(BJ)": 10.36, "CCSD(T)": 10.38}, "agreement": "They agree on its sign, and span 0.06 eV (1% of ωB97M-V's).", "of_which_eV": {"zero-point": -0.22, "spin–orbit": 0.0}}]}, {"parts": [{"species": "CH3SiH2CH2SiH2", "spins": {"CH3SiH2CH2SiH2": "doublet", "CH3SiH2CH2SiH2⁺": "singlet", "CH3SiH2CH2SiH2⁻": "singlet"}, "in_ωB97M-V_eV": {"adiabatic ionisation energy, to CH3SiH2CH2SiH2⁺ (rearranged)": 6.17, "adiabatic electron affinity": 1.47}, "notes": ["CH3SiH2CH2SiH2⁺ has 1 new Si–Si contact at a bonding distance (2.49 Å)."]}, {"species": "H", "name": "hydrogen atom", "spins": {"H": "doublet", "H⁺": "singlet", "H⁻": "singlet"}, "in_ωB97M-V_eV": {"adiabatic ionisation energy": 13.45, "adiabatic electron affinity": 0.76}}], "thresholds": [{"bond dissociation energy at 0 K": "SiH3CH2SiH2Me → CH3SiH2CH2SiH2 + H", "eV": {"ωB97M-V": 3.92, "PBE0-D3(BJ)": 3.68, "r²SCAN-D4": 3.69, "B2GP-PLYP-D3(BJ)": 3.8, "CCSD(T)": 3.89}, "agreement": "They agree on its sign, and span 0.24 eV (6% of ωB97M-V's).", "of_which_eV": {"zero-point": -0.26, "spin–orbit": 0.0}}, {"dissociative ionisation": "e⁻ + SiH3CH2SiH2Me → CH3SiH2CH2SiH2⁺ (rearranged) + H + 2 e⁻", "eV": {"ωB97M-V": 10.09, "PBE0-D3(BJ)": 9.96, "r²SCAN-D4": 10.04, "B2GP-PLYP-D3(BJ)": 10.08, "CCSD(T)": 10.22}, "agreement": "They agree on its sign, and span 0.26 eV (3% of ωB97M-V's).", "of_which_eV": {"zero-point": -0.21, "spin–orbit": 0.0}, "dissociation_energy_of_SiH3CH2SiH2Me⁺_into_these_in_ωB97M-V_eV": 0.47}, {"dissociative ionisation": "e⁻ + SiH3CH2SiH2Me → CH3SiH2CH2SiH2 + H⁺ + 2 e⁻", "eV": {"ωB97M-V": 17.37, "PBE0-D3(BJ)": 17.32, "r²SCAN-D4": 17.3, "B2GP-PLYP-D3(BJ)": 17.38, "CCSD(T)": 17.49}, "agreement": "They agree on its sign, and span 0.19 eV (1% of ωB97M-V's).", "of_which_eV": {"zero-point": -0.26, "spin–orbit": 0.0}, "dissociation_energy_of_SiH3CH2SiH2Me⁺_into_these_in_ωB97M-V_eV": 7.75}, {"dissociative attachment": "e⁻ + SiH3CH2SiH2Me → CH3SiH2CH2SiH2⁻ + H", "eV": {"ωB97M-V": 2.45, "PBE0-D3(BJ)": 2.38, "r²SCAN-D4": 2.43, "B2GP-PLYP-D3(BJ)": 2.54, "CCSD(T)": 2.48}, "agreement": "They agree on its sign, and span 0.16 eV (7% of ωB97M-V's).", "of_which_eV": {"zero-point": -0.32, "spin–orbit": 0.0}}, {"dissociative attachment": "e⁻ + SiH3CH2SiH2Me → CH3SiH2CH2SiH2 + H⁻", "eV": {"ωB97M-V": 3.16, "PBE0-D3(BJ)": 3.1, "r²SCAN-D4": 3.01, "B2GP-PLYP-D3(BJ)": 3.29, "CCSD(T)": 3.17}, "agreement": "They agree on its sign, and span 0.28 eV (9% of ωB97M-V's).", "of_which_eV": {"zero-point": -0.26, "spin–orbit": 0.0}}, {"ion pair": "e⁻ + SiH3CH2SiH2Me → CH3SiH2CH2SiH2⁺ (rearranged) + H⁻ + e⁻", "eV": {"ωB97M-V": 9.33, "PBE0-D3(BJ)": 9.38, "r²SCAN-D4": 9.36, "B2GP-PLYP-D3(BJ)": 9.57, "CCSD(T)": 9.5}, "agreement": "They agree on its sign, and span 0.24 eV (3% of ωB97M-V's).", "of_which_eV": {"zero-point": -0.21, "spin–orbit": 0.0}}]}], "notes": ["In ωB97M-V the lowest dissociative ionisation here is e⁻ + SiH3CH2SiH2Me → CH3SiH2CH2SiH2⁺ (rearranged) + H + 2 e⁻, at 10.09 eV. It's the lowest in the other methods too.", "Of the thresholds given, the lowest whose ion keeps its own bonds is e⁻ + SiH3CH2SiH2Me → SiH2Me⁺ + CH2SiH3 + 2 e⁻, at 11.06 eV.", "In ωB97M-V the lowest dissociative attachment here is e⁻ + SiH3CH2SiH2Me → SiH3CH2SiH2⁻ + CH3, at 2.35 eV. It's the lowest in the other methods too."]}, "structures": [{"species": "SiH3CH2SiH2Me", "spin": "singlet", "starts_relaxed": {"by the learned potential": 24, "by DFT": 2}, "in_ωB97X-D3(BJ)": {"parts": [{"part": "CH3", "count": 1, "distances_Å": {"C–H": [1.101, 1.101, 1.102]}, "Hirshfeld_charge_e": -0.07}, {"part": "SiH2", "count": 1, "distances_Å": {"C–Si": 1.87, "Si–H": [1.49, 1.491]}, "Hirshfeld_charge_e": 0.16}, {"part": "CH2", "count": 1, "distances_Å": {"Si–C": 1.872, "C–H": [1.103, 1.103]}, "Hirshfeld_charge_e": -0.16}, {"part": "SiH3", "count": 1, "distances_Å": {"C–Si": 1.866, "Si–H": [1.488, 1.488, 1.489]}, "Hirshfeld_charge_e": 0.07}], "zero_point_energy_eV": 2.91, "atoms_Å": "C 0.000 0.000 0.000; Si 0.861 -1.551 -0.594; C 2.701 -1.470 -0.263; Si 3.496 0.080 -0.934; H -1.089 -0.074 -0.147; H 0.356 0.887 -0.548; H 0.189 0.167 1.073; H 0.274 -2.740 0.086; H 0.646 -1.715 -2.059; H 3.183 -2.351 -0.719; H 2.883 -1.523 0.823; H 4.981 -0.002 -0.891; H 3.081 0.304 -2.346; H 3.074 1.262 -0.136"}}, {"species": "SiH3CH2SiH2Me⁺", "spin": "doublet", "⟨S²⟩_in_ωB97M-V": 0.76, "starts_relaxed": {"by the learned potential": 52, "by DFT": 3}, "in_ωB97X-D3(BJ)": {"parts": [{"part": "CH3", "count": 1, "distances_Å": {"C–H": [1.099, 1.099, 1.108]}, "Hirshfeld_charge_e": 0.1, "Hirshfeld_spin": 0.15}, {"part": "SiH2", "count": 1, "distances_Å": {"C–Si": 1.864, "Si–H": [1.473, 1.477]}, "Hirshfeld_charge_e": 0.39, "Hirshfeld_spin": 0.12}, {"part": "CH2", "count": 1, "distances_Å": {"Si–C": 1.987, "C–H": [1.099, 1.099]}, "Hirshfeld_charge_e": 0.11, "Hirshfeld_spin": 0.52}, {"part": "SiH3", "count": 1, "distances_Å": {"C–Si": 1.961, "Si–H": [1.471, 1.475, 1.49]}, "Hirshfeld_charge_e": 0.39, "Hirshfeld_spin": 0.21}], "zero_point_energy_eV": 2.846, "atoms_Å": "C 0.000 0.000 0.000; Si 1.078 -1.187 -0.951; C 2.029 0.193 -2.017; Si 2.547 -1.098 -3.400; H -0.551 -0.661 0.698; H -0.723 0.517 -0.645; H 0.583 0.724 0.585; H 2.119 -1.887 -0.178; H 0.352 -2.081 -1.876; H 1.406 0.983 -2.458; H 2.828 0.607 -1.386; H 1.409 -1.244 -4.322; H 3.669 -0.257 -3.902; H 2.988 -2.359 -2.776"}}], "run_times": ["search over shapes, conformers and spins, with the learned potential OrbMol-v2, 6 runs (7 to 14 atoms): 17 to 29 s each on 4 vCPUs (AMD EPYC, Intel Xeon).", "ωB97X-D3(BJ) relaxations of a neutral species, with its vibrations, and its single points in four functionals and with spin–orbit coupling, and its ions at that structure, its Hartree–Fock orbitals and its dipole in small fields, in PySCF, 9 runs (1 to 14 atoms): 6 to 576 s each on 4 vCPUs (AMD EPYC).", "CCSD(T) in a quadruple-zeta basis, in PySCF, 11 runs (13 to 14 atoms): 54 to 467 s each on 8 vCPUs (AMD EPYC, Intel Xeon).", "search over the ions' shapes, conformers and spins, with the learned potential OrbMol-v2, 8 runs (4 to 14 atoms): 24 to 167 s each on 4 vCPUs (AMD EPYC, Intel Xeon).", "ωB97X-D3(BJ) relaxations of a cation, with its vibrations, and its single points in four functionals and with spin–orbit coupling, in PySCF, 9 runs (1 to 14 atoms): 4 to 448 s each on 4 vCPUs (AMD EPYC).", "ωB97X-D3(BJ) relaxations of an anion, in PySCF (14 atoms): 247 s on 4 vCPUs (AMD EPYC).", "CCSD(T) in a quadruple-zeta basis, in PySCF, 15 runs (1 to 10 atoms): 4 to 257 s each on 4 vCPUs (AMD EPYC).", "ωB97X-D3(BJ) relaxations of an anion, with its vibrations, and its single points in four functionals and with spin–orbit coupling, in PySCF, 8 runs (1 to 13 atoms): 4 to 475 s each on 4 vCPUs (AMD EPYC)."]}